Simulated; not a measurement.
{"formula": "Tl2Cr2US6", "space_group": "C2/m", "property": "band gap", "method": {"name": "HSE06, without phonons or spin–orbit coupling", "program": "dft", "known_error": "We have no test on such magnets, and in our tests on four magnetic dioxides of actinides HSE06 missed the measured gap by 0.3 eV on average."}, "notes": ["Whether the gap is direct is judged in the zone of the magnetic cell, which is 4 times as large as the crystal's primitive cell and folds its bands.", "Spin–orbit coupling, which is left out, may narrow this gap.", "In our tests on 202 insulators with thallium, it took 0.15 eV off the gap in the median, and up to 1.0.", "HSE06 can open a false gap in a magnetic chalcogenide, pnictide or intermetallic compound of V, Cr, Fe, Co or Ni that is really a metal, or make a real gap far too wide: in one of our tests three times the measured one.", "HSE06 with spin–orbit coupling isn't set up here for magnets.", "The remaining notes are on the crystal's structure and ground state.", "A partly filled 5f shell has several states in r²SCAN, and a calculation can end in one that is up to 0.1 eV per atom above the lowest, with another gap and another ranking of the magnetic orders.", "The ground state's moments on uranium are the spins alone, without the orbital moments that spin–orbit coupling brings. The real moments on uranium, and their order, may be quite different, or they may vanish.", "r²SCAN puts the filled 5f levels of uranium too high and the empty ones too low, so the real gap may be much wider than r²SCAN's.", "The ground state's band edges weren't searched for again with spin–orbit coupling, so its gap with that may be too wide. The ground state's two gaps alone don't show whether spin–orbit coupling has inverted the bands.", "r²SCAN can choose the wrong magnetic order, or give one to a crystal that really has none."], "structure": {"cell": {"a": 6.297, "b": 11.089, "c": 7.839, "beta": 104.63}, "sites": [["Tl", "4g", 0, 0.1598, 0], ["Cr", "4h", 0, 0.3334, 0.5], ["U", "2c", 0, 0, 0.5], ["S", "4i", 0.3062, 0, 0.3175], ["S", "8j", 0.2357, 0.1815, 0.6821]], "relaxed_in": "r²SCAN", "starting_structure": "a calculated one from the Alexandria database"}, "values": {"band_gap_eV": 1.54, "gap_type": "direct", "least_direct_gap_eV": 1.54, "band_gap_with_spin_orbit_eV": null}, "ground_state": {"method": "r²SCAN", "program": "dft", "energy_above_hull_meV_per_atom": 28, "band_gap_eV": 0.23, "band_gap_with_spin_orbit_eV": 0.15, "magnetic_order": "antiferromagnetic"}, "run_times": {"this_property": ["HSE06 single point with band energies, 2 runs (44 atoms, 9 k-points, bands at 3 k-points, spin-polarised): 43 min to 2.0 h each on 32 vCPUs (Intel Xeon).", "PBEsol+U single point, 2 runs (44 atoms, 9 k-points, spin-polarised): 25 s to 2.8 min each on 16 vCPUs.", "PBEsol+U search for the lowest filling of the orbitals (44 atoms, 9 k-points, spin-polarised, light settings): 11 min on 16 vCPUs (Intel Xeon).", "Together these used 89 vCPU-hours."]}}